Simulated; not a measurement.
{"formula": "Ti2SnO6", "space_group": "P-31m", "property": "Seebeck coefficient against doping and temperature", "of": {"carriers": "holes"}, "method": {"name": "Boltzmann equation at a constant relaxation time, on HSE06's bands with spin–orbit coupling, as our own script fitted them to its levels and r²SCAN's", "program": "The DFT code and BoltzTraP2 26.3.1", "known_error": "In our only tests with gaps over 1 eV in r²SCAN, on three oxides and TiCoSb, whose gaps reach 2.2 eV, it fell short of all 14 measured coefficients, typically by a third."}, "notes": ["BoltzTraP2 interpolated the bands from 139 k-points that symmetry leaves distinct, and misses further points near the edges by about 1 meV.", "Each mass is that of one parabolic band with as many holes and the same conductivity or Seebeck coefficient.", "The values without an axis are for grains of all orientations side by side.", "While one sign of carrier conducts, the coefficient depends on how the relaxation time changes with energy, and not on its length. The second set of values has scattering in proportion to the density of states, which in doped crystals missed measurements by more, nearly always falling short, and sometimes had the wrong sign.", "Doping only moves the Fermi level in the static crystal's bands, which is crude at 10²¹ per cm³. Phonon drag and polarons are left out, and whether the crystal can be so doped or so heated isn't calculated.", "The remaining notes are on the crystal's structure and ground state.", "The gap in r²SCAN is typically 20 to 30% too narrow, by our tests."], "caution": "Some of these results are doubtful; see the notes after them.", "values": {"net_doping_per_cm3": [1e+18, 1e+19, 1e+20, 1e+21], "seebeck_coefficient_microvolt_per_K": {"300 K": [646, 448, 250, 80], "600 K": [733, 535, 338, 160], "900 K": [799, 601, 404, 217]}, "seebeck_coefficient_with_scattering_by_density_of_states_microvolt_per_K": {"300 K": [627, 429, 231, 42], "600 K": [683, 485, 286, 90], "900 K": [729, 531, 333, 138]}, "seebeck_coefficient_by_axis_microvolt_per_K": {"a": {"300 K": [685, 487, 287, 103], "600 K": [775, 577, 380, 196], "900 K": [839, 641, 443, 253]}, "c": {"300 K": [638, 440, 243, 73], "600 K": [721, 523, 326, 147], "900 K": [784, 586, 388, 202]}}, "conductivity_over_relaxation_time_1e18_per_ohm_m_s": {"300 K": [0.019, 0.19, 1.8, 16], "600 K": [0.015, 0.15, 1.5, 13], "900 K": [0.012, 0.12, 1.2, 10]}, "conductivity_over_relaxation_time_by_axis_1e18_per_ohm_m_s": {"a": {"300 K": [0.0046, 0.046, 0.48, 5.8], "600 K": [0.0052, 0.052, 0.52, 5.3], "900 K": [0.0048, 0.048, 0.48, 4.7]}, "c": {"300 K": [0.047, 0.47, 4.6, 37], "600 K": [0.036, 0.36, 3.5, 29], "900 K": [0.025, 0.25, 2.5, 22]}}, "fermi_level_below_the_valence_band_top_eV": {"300 K": [-0.14, -0.08, -0.02, 0.09], "600 K": [-0.33, -0.21, -0.09, 0.06], "900 K": [-0.55, -0.38, -0.2, 0.0]}, "conductivity_mass_in_electron_masses": {"300 K": [1.5, 1.5, 1.5, 1.7], "600 K": [1.8, 1.8, 1.9, 2.1], "900 K": [2.4, 2.4, 2.4, 2.7]}, "seebeck_mass_in_electron_masses": {"300 K": [3.3, 3.3, 3.2, 2.8], "600 K": [3.2, 3.2, 3.2, 3.4], "900 K": [3.6, 3.6, 3.6, 3.7]}, "highest_power_factor_over_relaxation_time_1e10_W_per_m_K2_s": {"300 K": 14, "600 K": 34, "900 K": 49}, "doping_at_that_power_factor_per_cm3": {"300 K": 3e+20, "600 K": 1e+21, "900 K": 1e+21}, "seebeck_coefficient_at_that_power_factor_microvolt_per_K": {"300 K": 164, "600 K": 160, "900 K": 217}, "gap_of_these_bands_eV": 3.47}, "structure": {"cell": {"a": 5.012, "c": 4.449}, "sites": [["Ti", "2c", "1/3", "2/3", 0], ["Sn", "1b", 0, 0, 0.5], ["O", "6k", 0.3435, 0, 0.2356]], "relaxed_in": "r²SCAN", "starting_structure": "a calculated one from the Alexandria database"}, "ground_state": {"method": "r²SCAN", "program": "dft", "energy_above_hull_meV_per_atom": 45, "magnetic_order": "none"}, "notes_on_the_results": {"notes": ["The bands are r²SCAN's, corrected by a fit to HSE06's own levels at 50 k-points. Near the edges the fit misses a point that is left out of it by about 3 meV, on average.", "The bands have a gap of 3.47 eV, against a gap of 2.42 eV in r²SCAN with spin–orbit coupling.", "Within 0.3 eV of their top, the valence bands have maxima at Γ (one valley), at a point near k = (0.21, −0.11, 0.4) (6 valleys, 0.17 eV lower) and at A (one valley, 0.19 eV lower). Here k is in the reciprocal axes of the conventional cell. Valleys with a barrier of under 15 meV between them count as one.", "The highest power factor is sought among the dopings of 10¹⁷ to 10²¹ per cm³ that give the coefficient the carriers' own sign, and leave the Fermi level within 0.5 eV of the gap. At 600 and 900 K it is still rising at one of those limits."]}, "run_times": {"this_property": ["r²SCAN+SOC single point with band energies, 2 runs (9 atoms, 5×5×5 k-mesh): 10 s (bands at 70 k-points) and 14 s (bands at 98 k-points) on 16 vCPUs (AMD EPYC).", "r²SCAN+SOC single point with band energies, 3 runs (9 atoms, 5×5×5 k-mesh): from 10 s (bands at 3 k-points) to 12 s (bands at 8 k-points) on 4 vCPUs (AMD EPYC), summing to 34 s.", "Gaussian-process model of a hybrid's correction to the bands, 3 runs: 1 s each on 4 vCPUs (AMD EPYC), summing to 3 s.", "HSE06+SOC single point with band energies, 2 runs (9 atoms, 4×4×4 k-mesh, light settings): 55 s (bands at 16 k-points) and 64 s (bands at 21 k-points) on 16 vCPUs (AMD EPYC).", "BoltzTraP2, band interpolation and Boltzmann transport (9 atoms, 8 bands, 139 irreducible k-points): 8 s on 4 vCPUs (AMD EPYC).", "BoltzTraP2, band interpolation and search for valleys (9 atoms, 8 bands, 139 irreducible k-points): 4 s on 4 vCPUs (AMD EPYC).", "Together these used 41 vCPU-minutes."]}}